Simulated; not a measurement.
{"formula": "TaFeRu2", "space_group": "Fm-3m", "property": "surface energy and work function", "of": {"face": "(1 1 1)", "termination": "half a plane of Fe, with Ru at 0.89 Å beneath it as cut"}, "method": {"name": "r²SCAN on a slab", "program": "dft", "known_error": "In our r²SCAN tests on four faces of Fe and Ni, work functions were 0.25 to 1.0 eV too low, and Fe's mean surface energy matched measurement; other magnets' are untested."}, "notes": ["The slab was started in the crystal's magnetic order, and no other was tried at the face.", "The surface stress is rough: in our test on one face of a metal, it went from 0.8 to 1.9 N/m with the mesh and the thickness.", "The moments are sizes, for each element's outermost atoms, however deep those lie. Each is within a sphere whose radius is about 0.4 of its atom's shortest bond, so a change in that bond at the face changes the value by that alone.", "The cut leaves half of one plane on each side, and a face that ends in a whole plane can have very different values.", "The cut breaks 24.4 Fe–Ru (2.66 Å), 18.3 Ru–Ru (3.07 Å), 18.3 Ta–Fe (3.07 Å) and 12.2 Ta–Ru (2.66 Å) bonds per nm², for the two new faces together.", "The slab is bare and stoichiometric. A learned potential (PET-OMat) chose its cut and starting positions, from which r²SCAN relaxed it. A reconstruction may have been missed, and no other thickness was tried.", "The values leave out spin–orbit coupling.", "The remaining notes are on the crystal's structure and ground state.", "The magnetic orders were compared without spin–orbit coupling, which is strong on Ru, and can change which is lowest.", "r²SCAN can give a metal moments that are too large, or that the real one lacks, and can choose the wrong order."], "values": {"surface_energy_J_per_m2": 3.12, "work_function_eV": 4.22, "tensile_surface_stress_averaged_over_directions_N_per_m": 1.9, "outer_atoms_move_out_from_slab_middle_A": {"Fe": -0.17}, "moment_within_spheres_of_topmost_atoms_μB": {"Fe": 3.34, "Ru": 0.67}, "their_moment_within_spheres_in_the_crystal_μB": {"Fe": 3.48, "Ru": 0.7}}, "structure": {"cell": {"a": 6.149}, "sites": [["Ta", "4a", 0, 0, 0], ["Fe", "4b", 0.5, 0.5, 0.5], ["Ru", "8c", 0.25, 0.25, 0.25]], "relaxed_in": "r²SCAN", "starting_structure": "a calculated one from the Open Quantum Materials Database", "slab": {"atoms": 24, "thickness_A": 10.7, "surface_cell": {"a": 4.35, "b": 7.53, "gamma": 90.0}}}, "ground_state": {"method": "r²SCAN", "program": "dft", "energy_above_hull_meV_per_atom": 0, "magnetic_order": "ferromagnetic"}, "notes_on_the_results": {"notes": ["Another cut of this face gives 3.07 J/m², as the mean of its two sides."]}, "run_times": {"this_property": ["The learned potential PET-OMat, first guess at the structure, which DFT may not use (4 atoms): 7 s on 4 vCPUs (AMD EPYC).", "The learned potential PET-OMat, screening and relaxations of candidate slabs, 3 runs (at most 96 atoms): from 15 s (1 face) to 75 s (8 faces) on 16 vCPUs, summing to 1.9 min.", "r²SCAN relaxation in a fixed cell, 4 runs (spin-polarised, cell with vacuum): from 26 s (20 atoms, 54 k-points, 5 steps) to 72 s (24 atoms, 45 k-points, 6 steps) on 16 vCPUs, summing to 3.0 min.", "r²SCAN single point, 5 runs (spin-polarised): from 24 s (16 atoms, 169 k-points, cell with vacuum) to 2.8 min (24 atoms, 104 k-points, cell with vacuum) on 16 vCPUs, summing to 5.4 min.", "r²SCAN single point, 3 runs (4 atoms, spin-polarised): from 72 s (3,211 k-points) to 2.4 min (3,510 k-points) on 4 vCPUs (Intel Xeon), summing to 5.0 min.", "Together these used 3.1 vCPU-hours.", "These runs were for 4 cuts of its faces together."]}}